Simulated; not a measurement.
{"formula": "C4H14O8P2Zn", "space_group": "C2/c", "property": "relaxed structure and formation energy", "method": {"name": "r²SCAN+rVV10", "program": "dft", "known_error": "On molecular and organic crystals with hydrogen in our tests, none with a Hubbard U, it put 14 formation energies 0.1 eV per atom below their measured enthalpies, and made volumes 5% too small, on average. Its competing phases and elements may have used any of our builds. Put on one zero, their energies agreed within 0.13 meV per atom in nine of ten, but about one magnetic run in fifty ended in another state."}, "notes": ["The hull is built from a list of measured and predicted phases of these elements, in the same method. Most of those were relaxed by a learned potential and then loosely by DFT, which in a few left the potential's cell as it was.", "The formation energy leaves out zero-point energy, which matters with so much hydrogen.", "An organic compound can lie far above the hull and still keep, since its bonds change only over high barriers.", "The groups are judged by their atoms' distances, and leave out bonds to metals.", "A label such as H1 counts that element's sites, in the structure's order.", "Our list of phases has no other structure of this formula, so none was compared.", "The gap in r²SCAN+rVV10 is typically 20 to 30% too narrow, by our tests."], "caution": "Some of these results are doubtful; see the notes after them.", "structure": {"cell": {"a": 18.285, "b": 7.991, "c": 8.273, "beta": 116.03}, "sites": [["Zn", "4e", 0, 0.0588, 0.25], ["H", "8f", 0.0506, 0.3085, 0.0421], ["H", "8f", 0.1005, 0.3772, 0.9416], ["H", "8f", 0.1056, 0.4726, 0.6574], ["H", "8f", 0.1596, 0.2659, 0.3744], ["H", "8f", 0.1936, 0.0212, 0.5882], ["H", "8f", 0.2149, 0.3995, 0.5565], ["H", "8f", 0.2467, 0.1581, 0.7706], ["C", "8f", 0.1968, 0.1504, 0.6348], ["C", "8f", 0.2111, 0.2708, 0.5079], ["P", "8f", 0.1043, 0.1914, 0.6513], ["O", "8f", 0.0326, 0.198, 0.4634], ["O", "8f", 0.0945, 0.0671, 0.7785], ["O", "8f", 0.099, 0.3729, 0.0582], ["O", "8f", 0.112, 0.3695, 0.7392]], "relaxed_in": "r²SCAN+rVV10", "before_relaxation": {"source": "a measured one from the Crystallography Open Database", "space_group": "C2/c", "cell": {"a": 18.485, "b": 8.274, "c": 8.26, "beta": 114.46}, "sites": [["Zn", "4e", 0, 0.0585, 0.25], ["H", "8f", 0.0597, 0.3171, 0.0564], ["H", "8f", 0.1003, 0.3773, 0.96], ["H", "8f", 0.1024, 0.4312, 0.6576], ["H", "8f", 0.1672, 0.2688, 0.3878], ["H", "8f", 0.1919, 0.0386, 0.5794], ["H", "8f", 0.2151, 0.3799, 0.5573], ["H", "8f", 0.2374, 0.1523, 0.7477], ["C", "8f", 0.1936, 0.149, 0.6272], ["C", "8f", 0.2115, 0.2698, 0.5078], ["P", "8f", 0.102, 0.1882, 0.644], ["O", "8f", 0.034, 0.1959, 0.4597], ["O", "8f", 0.0911, 0.067, 0.7679], ["O", "8f", 0.0957, 0.3819, 0.0582], ["O", "8f", 0.1094, 0.3585, 0.7337]]}}, "values": {"formation_energy_eV_per_atom": -1.004, "energy_above_hull_meV_per_atom": 42, "cohesive_energy_eV_per_atom": 4.28, "band_gap_eV": 5.93, "gap_is_direct": false, "least_direct_gap_eV": 5.97, "density_g_per_cm3": 1.94, "volume_Å3_per_atom": 9.36, "magnetic_order": "none", "covalent_groups_of_non_metals_per_formula_unit": {"H2O": 2, "C4H10O6P2": 1}, "dimensions_of_bonding": 3, "is_polar": false, "nearest_neighbours_Å": {"H–O": 0.98, "H–C": 1.09, "P–O": 1.51, "Zn–O": 1.92}, "neighbours": {"Zn": "4 O (2 at 1.92 and 2 at 1.95 Å) [ZnO₄ tetrahedron, angles 107 to 117°]", "H1": "1 O at 0.98 Å, facing 1 O at 1.74 Å (O–H···O 174°)", "H2": "1 O at 0.98 Å, facing 1 O at 1.78 Å (O–H···O 174°)", "H3": "1 O at 1.04 Å, facing 1 O at 1.46 Å (O–H···O 175°)", "H4, H5, H6 and H7": "1 C at 1.09 to 1.10 Å", "C1": "2 H at 1.09 Å (108° apart), 1 C at 1.53 Å and 1 P at 1.79 Å (C–C–P 113°)", "C2": "2 H at 1.09 and 1.10 Å (107° apart) and 2 C at 1.52 and 1.53 Å (C–C–C 112°)", "P": "3 O (1 at 1.51, 1 at 1.53 and 1 at 1.58 Å) and 1 C at 1.79 Å", "O1 and O2": "1 P at 1.51 to 1.53 Å and 1 Zn at 1.92 to 1.95 Å (P–O–Zn 129 to 133°)", "O3": "2 H at 0.98 Å (107° apart)", "O4": "1 H at 1.04 Å and 1 P at 1.58 Å"}, "lowest_mixture_of_other_formulas": [{"formula": "CH4", "space_group": "I-43m", "share_of_atoms": 0.431, "formation_energy_eV_per_atom": -0.258, "structure_is_from": "the Materials Project"}, {"formula": "ZnH2P2O7", "space_group": "C2/c", "share_of_atoms": 0.276, "formation_energy_eV_per_atom": -1.984, "structure_is_by_analogy": true}, {"formula": "Zn(H2PO4)2·2H2O", "space_group": "P2_1/c", "share_of_atoms": 0.241, "formation_energy_eV_per_atom": -1.606, "structure_is_from": "the Materials Project"}, {"formula": "C", "share_of_atoms": 0.052}], "energy_above_that_mixture_meV_per_atom": 42}, "measured": ["Measured at 150 K: a = 18.485 Å, b = 8.274 Å, c = 8.260 Å and β = 114.46° (Gagnon et al., Crystal Growth & Design, 2014; COD 4511411). The relaxed volume is 5.5% smaller. In the measured cell, the relaxed fractional coordinates put every atom but H within 0.11 Å of its measured place, and every H within 0.35 Å. A measured place of H is often rough, above all where it was found with X-rays, which hardly see H and put it too near the atom that it is bonded to.", "Measured: volume 9.91 Å³/atom (150 K, diffraction)."], "notes_on_the_results": {"notes": ["DFT reaches this structure both by itself and after a learned potential has taken the relaxation's first steps. No distortion of lower symmetry was looked for, except any that an order of spins or orbitals brings, so the crystal may be unstable against one.", "Its volume ends 6% smaller than in the measured structure from which it began.", "Through its 4 O, Zn shares corners with 4 P. Through its 1 C and 3 O, P shares corners with 2 Zn.", "The formation energy is relative to hcp Zn, H₂ molecules, graphite, black P (measured enthalpies usually start from red P or else from white P, which lies higher) and O₂ molecules.", "The relaxed crystal is itself among the listed phases, and the Materials Project or the COD lists a sample in its space group.", "No moments survive from a start with parallel spins.", "The band gap is indirect, from a point near k = (0.61, 0, −0.31) to Γ. At their nearest, the two edges' k-points lie 0.26 Å⁻¹ apart. The least direct gap lies at Γ. Here k is in the reciprocal axes of the conventional cell."]}, "run_times": {"relaxation_and_ground_state": ["The learned potential PET-MAD, first guess at the structure, which DFT may not use (58 atoms): 26 s on 4 vCPUs (AMD EPYC).", "r²SCAN+rVV10 single point, 2 runs (58 atoms, 16 k-points, spin-polarised): 12 to 13 s each on 16 vCPUs (AMD EPYC).", "r²SCAN+rVV10 relaxation, 4 runs (58 atoms): from 17 s (16 k-points, 7 steps) to 26 s (16 k-points, 13 steps) on 16 vCPUs (AMD EPYC), summing to 81 s.", "r²SCAN+rVV10 single point with band energies, 3 runs (58 atoms, 16 k-points): from 10 s (bands at 10 k-points) to 17 s (bands at 49 k-points) on 16 vCPUs (AMD EPYC), summing to 39 s.", "Together these used 40 vCPU-minutes."]}}